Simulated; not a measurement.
{"formula": "Ti6SiC4", "space_group": "Cmcm", "property": "plasma frequency and Fermi velocity", "method": {"name": "r²SCAN", "program": "The DFT code and BoltzTraP2 26.3.1", "known_error": "In our tests on 28 metals, its plasma frequencies missed the measured ones by 13% in the median and were mostly too high, most of all in the magnets Fe and FeSn, at 1.7 and 2.6 times the measured."}, "notes": ["BoltzTraP2 interpolated the bands from 408 irreducible k-points. The sums over the Fermi surface are at 300 K, without spin–orbit coupling. The plasma frequency is Drude's, unscreened. All electrons are taken to have one mean free path λ, which isn't calculated. Correlations that make electrons heavier are left out."], "values": {"plasma_frequency_eV": 3.0, "rms_fermi_velocity_1e5_m_per_s": 3.65, "resistivity_times_mean_free_path_1e-16_ohm_m2": 20.8, "lowest_plasma_frequency_eV": 2.29, "highest_plasma_frequency_eV": 3.73, "resistivity_times_mean_free_path_along_best_axis_1e-16_ohm_m2": 13.7, "resistivity_times_mean_free_path_along_worst_axis_1e-16_ohm_m2": 34.9}, "structure": {"cell": {"a": 3.111, "b": 10.301, "c": 16.178}, "sites": [["Ti", "4a", 0, 0, 0], ["Ti", "4c", 0, 0.1447, 0.25], ["Ti", "8f", 0, 0.274, 0.5781], ["Ti", "8f", 0, 0.4633, 0.1495], ["Si", "4c", 0, 0.8392, 0.25], ["C", "8f", 0, 0.0909, 0.1223], ["C", "8f", 0, 0.3612, 0.0403]], "relaxed_in": "r²SCAN", "starting_structure": "a calculated one from the Alexandria database"}, "ground_state": {"method": "r²SCAN", "program": "dft", "energy_above_hull_meV_per_atom": 3, "magnetic_order": "none"}, "notes_on_the_results": {"notes": ["The plasma frequency is 3.73 eV along a, 2.80 along b and 2.29 along c, with a root mean square of 3.00.", "The resistivity times λ is 13.7 × 10⁻¹⁶ Ω m² along a, 23.6 along b and 34.9 along c, with a harmonic mean of 20.8."]}, "run_times": {"this_property": ["r²SCAN single point with band energies, 5 runs (22 atoms, 216 k-points): from 15 s (bands at 72 k-points) to 38 s (bands at 320 k-points) on 16 vCPUs (AMD EPYC), summing to 2.2 min.", "BoltzTraP2, band interpolation and Boltzmann transport, 3 runs (22 atoms, 8 bands): from 3 s (72 irreducible k-points) to 3 s (408 irreducible k-points) on 4 vCPUs (AMD EPYC), summing to 9 s.", "Together these used 37 vCPU-minutes."]}}